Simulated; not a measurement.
{"formula": "MoSe2", "space_group": "P6_3/mmc", "property": "point defect", "of": {"defect": "interstitial Mo"}, "method": {"name": "HSE06 supercell at one k-point, with the atoms held where r²SCAN+rVV10 left them after a search in PBEsol, and corrected for its size", "program": "VASP 6.6.1, with our DFT code for the band gap and the permittivities, and pydefect 0.10.1 for the correction", "known_error": "This sort of defect wasn't checked systematically, but donors' levels deeper than 0.1 eV were 0.3 eV from measured ones on average, and anion vacancies' 0.5 eV."}, "notes": ["Charges from +4 to −4 were calculated, in a supercell of 54 atoms whose images lie 9.9 Å apart. There, at one mean-value k-point, away from Γ, VASP relaxed 25 defect structures with PBEsol, and then, with r²SCAN+rVV10, the best at each charge that the defect held. A relaxation stops, often at its first step in the second functional, once it is predicted to gain under 4 meV more in the first or 8 meV in the second, and that gain is counted. One that runs out of steps may have up to 50 meV left. The size correction (after Kumagai and Oba) uses a static permittivity of 6.5 to 16.3 by axis.", "Each charge's spin was chosen in PBEsol, at a k-point that splits degenerate levels, so a higher one may be the true one. Only the nearest neighbours are listed, so longer bonds may be left out.", "The remaining notes are on the crystal's structure and ground state.", "A real form can lie above another if it is made at high pressure or temperature. DFT can also misrank two forms, as r²SCAN puts rutile above anatase, and hcp Co above bcc."], "caution": "Some of these results are doubtful; see the notes after them.", "values": {"host_band_gap_eV": 1.48, "stable_charges": [3, 2, 1, 0], "transition_levels": [{"charges": "+3/+2", "above_valence_band_eV": 0.12, "below_conduction_band_eV": 1.36}, {"charges": "+2/+1", "above_valence_band_eV": 0.94, "below_conduction_band_eV": 0.54}, {"charges": "+1/0", "above_valence_band_eV": 1.3, "below_conduction_band_eV": 0.18}]}, "structure": {"cell": {"a": 3.309, "c": 13.224}, "sites": [["Mo", "2b", 0, 0, 0.25], ["Se", "4f", "1/3", "2/3", 0.1248]], "relaxed_in": "r²SCAN+rVV10", "starting_structure": "a calculated one from the Materials Project"}, "ground_state": {"method": "r²SCAN+rVV10", "program": "our DFT code", "energy_above_hull_meV_per_atom": 6, "magnetic_order": "none"}, "notes_on_the_results": {"notes": ["The perfect crystal gains by a distortion that a defect or a carrier set off in another calculation, so it is probably unstable at 0 K, and these numbers are for the undistorted form.", "VASP then ran HSE06 on nine of the defect's structures and on the perfect cell, with the atoms held. Those are the states that were stable in r²SCAN or might become so, and the hybrid hasn't tested any other charge. The valence-band top is the perfect cell's highest level, moved by r²SCAN's step from its k-point to the true top, and the gap of 1.5 eV is HSE06's by our DFT code.", "As the Fermi level rises through the gap, the defect's charge goes from +3 to +2, then +1, then 0. (+3/+2) lies 0.12 eV above the valence-band top and 1.36 eV below the conduction-band bottom. (+2/+1) lies 0.94 eV above the valence-band top and 0.54 eV below the conduction-band bottom. (+1/0) lies 1.30 eV above the valence-band top and 0.18 eV below the conduction-band bottom. No negative state was found to be stable in the gap (though the crossing (0/−1) lies only 0.03 eV inside the conduction band).", "Counting from the valence-band top, the study from r²SCAN+rVV10's energies, in the same gap, has (+3/+2) at 0.12 eV; (+2/+1) at 0.76 eV; (+1/0) at 1.09 eV. Not all of that study's levels are settled.", "At a charge of +3, with one unpaired electron and 72% of the atoms' spin on one Mo, it has 6 Se at 2.54 Å. At a charge of +2, it has 6 Se at 2.52 Å. At a charge of +1, with one unpaired electron and 46% of the atoms' spin on one Mo, it has 6 Se at 2.52 Å. At a charge of 0, it has 6 Se at 2.51 to 2.53 Å.", "Where Mo has a partly filled d or f shell, its levels are less sure, since its structures and spins are r²SCAN's, and a hybrid too can misplace such a shell. That near the valence-band top, and at so high a charge, (+3/+2) may not lie in the gap at all, given the error of the correction for the cell's size.", "The remaining notes are on the crystal's structure and ground state.", "The crystal lies 6 meV per atom above another structure of this formula, one from the Materials Project in space group R3m.", "At its size, the gap in r²SCAN+rVV10 is typically 20 to 40% too narrow, by our tests, and can be under half the real one."]}, "run_times": {"this_property": ["Our DFT code, r²SCAN single point, 2 runs (6 atoms): 4 s (98 k-points) and 5 s (363 k-points) on 4 vCPUs (Intel Xeon).", "Our DFT code, r²SCAN single point with band energies, 4 runs (6 atoms): from 3 s (98 k-points, bands at 22 k-points) to 7 s (98 k-points, bands at 70 k-points) on 4 vCPUs, summing to 19 s.", "Our DFT code, HSE06 single point with band energies (6 atoms, 128 k-points, bands at 3 k-points): 32 s on 16 vCPUs (AMD EPYC).", "Our DFT code, r²SCAN DFPT Γ-point phonons, permittivity and Born charges with their ground state (6 atoms, 128 k-points, 128-point k-mesh for the density and further k-points of its own for the field's response): 53 s on 4 vCPUs (AMD EPYC).", "pydefect, finite-size charge corrections, 37 runs: 2 to 3 s each on 4 vCPUs, summing to 79 s.", "Its runs, timed or not, include those on the perfect crystal, and the semilocal search for the defect's structures."]}}